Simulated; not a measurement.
{"formula": "Sr3Ge2N2", "space_group": "P2_1/m", "property": "orbital make-up of the electronic states", "method": {"name": "r²SCAN, with Löwdin's projections of the states", "program": "our DFT code", "known_error": "In our tests on 61 crystals, our DFT code and VASP agreed within 0.05 eV on a centre and 1 point on a share nine times in ten, but another choice of orbitals often changes a share by 10 to 60% of itself, and typically moves a centre by 0.1 eV, or by 0.3 for an early metal's d and 0.7 for a metal's p."}, "notes": ["Our DFT code projects the states on free atoms' orbitals, made orthogonal by Löwdin's method, and our own script averages over energy, so counts and shares are approximate.", "A shell's centre is the mean energy of the middle 80% of its filled states, over all its element's atoms, and its marks are the means around their 10% and 90% points. Its count includes its share of the bonds, so a formally empty shell has one too.", "What a shell has below the lowest energy that is counted, as in the 2s bands of N, O and F, is left out, so its count can be short.", "Energies are from the Fermi level, and states are counted down to −12 eV, or −17 for Ge 4s. A shell may have gaps between its marks, so its centre is a mean and needn't be a level. Weight in a distant band can pull a mark far out, and the centre too.", "Densities of states are of both spins, and are converged to about 5%, except beside narrow peaks and in dips. Those at the Fermi level are averaged over about 0.1 eV, so beside a steep edge they take in its tail.", "The rest of the states lies in shells that aren't named, such as most elements' outer s, or in no orbital, as between the atoms. Most metals' empty p shells aren't projected on, so their neighbours' counts and shares take in part of that weight.", "The empty d shell of Sr is projected on for the shares, and not for the counts.", "The d shell of Sr is wide enough to take in part of the neighbours' states, so its weight at the Fermi level can be too high."], "values": {"filled_shells": {"Ge 4s": {"electrons_per_atom": 1.5, "centre_eV": -7.95, "lower_mark_eV": -12.7, "upper_mark_eV": -3.8}, "Ge 4p": {"electrons_per_atom": 2.8, "centre_eV": -2.48, "lower_mark_eV": -5.4, "upper_mark_eV": -0.7}, "N 2p": {"electrons_per_atom": 4.6, "centre_eV": -2.54, "lower_mark_eV": -4.6, "upper_mark_eV": -1.2}}, "states_at_the_fermi_level_per_eV_per_atom": 0.15, "mean_states_per_eV_per_atom_in_ranges_from_the_fermi_level": {"−1.5 to 0 eV": 0.36, "−0.3 to 0 eV": 0.18, "0 to 0.3 eV": 0.14, "0 to 1.5 eV": 0.21}, "shares_at_the_fermi_level_percent": {"Ge 4p": 42, "Sr 4d": 35, "N 2p": 17, "Ge 4s": 2, "the rest": 4}, "states_at_the_fermi_level_per_eV_per_atom_of_its_element": {"Sr 4d": 0.12, "Ge 4s": 0.009, "Ge 4p": 0.22, "N 2p": 0.092}}, "structure": {"cell": {"a": 9.041, "b": 3.884, "c": 9.637, "beta": 112.46}, "sites": [["Sr", "2e", 0.0198, 0.25, 0.1702], ["Sr", "2e", 0.6193, 0.25, 0.8537], ["Sr", "2e", 0.8168, 0.25, 0.4433], ["Ge", "2e", 0.2568, 0.25, 0.8482], ["Ge", "2e", 0.4159, 0.25, 0.4436], ["N", "2e", 0.0694, 0.25, 0.6741], ["N", "2e", 0.1842, 0.25, 0.0067]], "relaxed_in": "r²SCAN", "starting_structure": "a measured one from the Crystallography Open Database"}, "ground_state": {"method": "r²SCAN", "program": "our DFT code", "energy_above_hull_meV_per_atom": 0, "magnetic_order": "none"}, "notes_on_the_results": {"notes": ["Within 1.5 eV of the Fermi level the density of states, per eV and atom and averaged over about 0.1 eV, is highest (0.96) at the lower end of that range. Within 1.5 eV of the Fermi level it is lowest (0.13) at −0.60 eV."]}, "run_times": {"this_property": ["Our DFT code, r²SCAN single point with density of states, 2 runs (14 atoms, 180 k-points, 1,088-point k-mesh for the density of states): 52 to 73 s each on 16 vCPUs (AMD EPYC).", "Of these, the runs added for the analysis of the shells used 14 vCPU-minutes.", "Of these, the runs added for the analysis of the Fermi level used 19 vCPU-minutes."]}}